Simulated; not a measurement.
{"formula": "Ca2MgP2", "space_group": "Cmc2_1", "property": "shifts of the vibrations at Γ with pressure", "method": {"name": "harmonic modes at Γ, from force constants by perturbation theory in r²SCAN, in cells with 2% less and more volume, with the shape and atoms relaxed", "program": "The DFT code, with our own scripts for the modes and their slopes", "known_error": "In our tests on 14 insulators without moments, half of 62 measured slopes, all under 10 cm⁻¹ per GPa, were met within 0.4, and nine in ten within 1.1."}, "notes": ["A Grüneisen parameter is −d ln ν/d ln V, and a slope is that times the frequency over the bulk modulus, both at zero pressure and 0 K.", "In our tests, two codes' Grüneisen parameters differed by up to 0.15 for lines above 170 cm⁻¹, and mostly by up to 0.4 for those from 90 to 150, and none under 90 was compared. For a line near 90 cm⁻¹ that pressure softens fast, they were −5.9 and −4.4.", "Polar modes are taken at their transverse frequencies.", "The remaining notes are on the crystal's structure and ground state.", "The gap in r²SCAN is typically 20 to 30% too narrow, by our tests."], "structure": {"cell": {"a": 4.175, "b": 15.83, "c": 7.132}, "sites": [["Ca", "4a", 0, 0.0371, 0], ["Ca", "4a", 0, 0.2021, 0.3394], ["Mg", "4a", 0, 0.4029, 0.1541], ["P", "4a", 0, 0.1757, 0.7454], ["P", "4a", 0, 0.44, 0.7952]], "relaxed_in": "r²SCAN", "starting_structure": "a calculated one, made by putting other elements into a structure from the Materials Project or the Crystallography Open Database and relaxing it with the learned potential PET-OMat"}, "values": {"highest_mode_slope_cm-1_per_GPa": 8.7, "highest_mode_gruneisen_parameter": 1.24, "least_gruneisen_parameter_of_modes_from_50_cm-1": 0.7, "modes": [{"frequency_cm-1": 127, "symmetry": "A1", "allowed_in": "Raman and infrared", "gruneisen_parameter": 0.7, "slope_cm-1_per_GPa": 1.7, "kinetic_energy_and_motion": "Ca 58%, P 27%"}, {"frequency_cm-1": 131, "symmetry": "A2", "allowed_in": "Raman", "gruneisen_parameter": 1.6, "slope_cm-1_per_GPa": 4.1, "kinetic_energy_and_motion": "Ca 87%"}, {"frequency_cm-1": 133, "symmetry": "B1", "allowed_in": "Raman and infrared", "gruneisen_parameter": 2.1, "slope_cm-1_per_GPa": 5.3, "kinetic_energy_and_motion": "Ca 89%"}, {"frequency_cm-1": 133, "symmetry": "B2", "allowed_in": "Raman and infrared", "gruneisen_parameter": 0.8, "slope_cm-1_per_GPa": 2.0, "kinetic_energy_and_motion": "Ca 72%, Mg 15%"}, {"frequency_cm-1": 135, "symmetry": "A1", "allowed_in": "Raman and infrared", "gruneisen_parameter": 0.7, "slope_cm-1_per_GPa": 1.8, "kinetic_energy_and_motion": "Ca 72%, P 23%"}, {"frequency_cm-1": 163, "symmetry": "A1", "allowed_in": "Raman and infrared", "gruneisen_parameter": 0.7, "slope_cm-1_per_GPa": 2.1, "kinetic_energy_and_motion": "Ca 80%, P 17%"}, {"frequency_cm-1": 166, "symmetry": "A2", "allowed_in": "Raman", "gruneisen_parameter": 1.8, "slope_cm-1_per_GPa": 5.6, "kinetic_energy_and_motion": "Ca 93%"}, {"frequency_cm-1": 171, "symmetry": "B2", "allowed_in": "Raman and infrared", "gruneisen_parameter": 0.79, "slope_cm-1_per_GPa": 2.6, "kinetic_energy_and_motion": "P 53%, Ca 31%, Mg 17%"}, {"frequency_cm-1": 184, "symmetry": "A2", "allowed_in": "Raman", "gruneisen_parameter": 1.36, "slope_cm-1_per_GPa": 4.8, "kinetic_energy_and_motion": "P 52%, Mg 35%"}, {"frequency_cm-1": 195, "symmetry": "B2", "allowed_in": "Raman and infrared", "gruneisen_parameter": 1.46, "slope_cm-1_per_GPa": 5.5, "kinetic_energy_and_motion": "Ca 69%, Mg 22%"}, {"frequency_cm-1": 198, "symmetry": "A2", "allowed_in": "Raman", "gruneisen_parameter": 2.17, "slope_cm-1_per_GPa": 8.3, "kinetic_energy_and_motion": "P 94%"}, {"frequency_cm-1": 203, "symmetry": "A1", "allowed_in": "Raman and infrared", "gruneisen_parameter": 1.29, "slope_cm-1_per_GPa": 5.0, "kinetic_energy_and_motion": "Mg 49%, Ca 30%, P 20%"}, {"frequency_cm-1": 207, "symmetry": "B2", "allowed_in": "Raman and infrared", "gruneisen_parameter": 1.49, "slope_cm-1_per_GPa": 6.0, "kinetic_energy_and_motion": "Ca 59%, P 33%"}, {"frequency_cm-1": 210, "symmetry": "B1", "allowed_in": "Raman and infrared", "gruneisen_parameter": 1.14, "slope_cm-1_per_GPa": 4.6, "kinetic_energy_and_motion": "P 57%, Mg 26%, Ca 18%"}, {"frequency_cm-1": 213, "symmetry": "A1", "allowed_in": "Raman and infrared", "gruneisen_parameter": 1.82, "slope_cm-1_per_GPa": 7.5, "kinetic_energy_and_motion": "P 52%, Ca 41%"}, {"frequency_cm-1": 222, "symmetry": "A1", "allowed_in": "Raman and infrared", "gruneisen_parameter": 1.14, "slope_cm-1_per_GPa": 4.9, "kinetic_energy_and_motion": "Ca 50%, P 46%"}, {"frequency_cm-1": 225, "symmetry": "B1", "allowed_in": "Raman and infrared", "gruneisen_parameter": 2.24, "slope_cm-1_per_GPa": 9.8, "kinetic_energy_and_motion": "P 55%, Ca 44%"}, {"frequency_cm-1": 248, "symmetry": "B2", "allowed_in": "Raman and infrared", "gruneisen_parameter": 1.11, "slope_cm-1_per_GPa": 5.3, "kinetic_energy_and_motion": "P 70%, Ca 24%"}, {"frequency_cm-1": 249, "symmetry": "B2", "allowed_in": "Raman and infrared", "gruneisen_parameter": 1.04, "slope_cm-1_per_GPa": 5.0, "kinetic_energy_and_motion": "P 48%, Ca 47%"}, {"frequency_cm-1": 250, "symmetry": "A1", "allowed_in": "Raman and infrared", "gruneisen_parameter": 1.07, "slope_cm-1_per_GPa": 5.2, "kinetic_energy_and_motion": "P 74%, Mg 20%"}, {"frequency_cm-1": 270, "symmetry": "A1", "allowed_in": "Raman and infrared", "gruneisen_parameter": 1.71, "slope_cm-1_per_GPa": 8.9, "kinetic_energy_and_motion": "P 71%, Mg 25%; stretches Mg–P"}, {"frequency_cm-1": 289, "symmetry": "B2", "allowed_in": "Raman and infrared", "gruneisen_parameter": 0.93, "slope_cm-1_per_GPa": 5.2, "kinetic_energy_and_motion": "P 82%"}, {"frequency_cm-1": 302, "symmetry": "B2", "allowed_in": "Raman and infrared", "gruneisen_parameter": 0.97, "slope_cm-1_per_GPa": 5.7, "kinetic_energy_and_motion": "Ca 40%, Mg 32%, P 28%"}, {"frequency_cm-1": 321, "symmetry": "B2", "allowed_in": "Raman and infrared", "gruneisen_parameter": 1.16, "slope_cm-1_per_GPa": 7.2, "kinetic_energy_and_motion": "Mg 69%, P 26%; stretches Mg–P"}, {"frequency_cm-1": 345, "symmetry": "A1", "allowed_in": "Raman and infrared", "gruneisen_parameter": 0.93, "slope_cm-1_per_GPa": 6.2, "kinetic_energy_and_motion": "Mg 57%, P 32%; stretches Mg–P"}, {"frequency_cm-1": 361, "symmetry": "B1", "allowed_in": "Raman and infrared", "gruneisen_parameter": 1.25, "slope_cm-1_per_GPa": 8.7, "kinetic_energy_and_motion": "Mg 59%, P 40%; stretches Mg–P"}, {"frequency_cm-1": 362, "symmetry": "A2", "allowed_in": "Raman", "gruneisen_parameter": 1.24, "slope_cm-1_per_GPa": 8.7, "kinetic_energy_and_motion": "Mg 58%, P 41%; stretches Mg–P"}], "bulk_modulus_GPa": 52, "percent_change_of_axes_for_1_percent_of_volume": {"a": 0.22, "b": 0.29, "c": 0.5}}, "ground_state": {"method": "r²SCAN", "program": "dft", "energy_above_hull_meV_per_atom": 0, "magnetic_order": "none"}, "notes_on_the_results": {"notes": ["A separate calculation of its harmonic spectrum, by frozen waves, found no imaginary mode at its own wavevectors."]}, "run_times": {"this_property": ["r²SCAN relaxation in a fixed cell, 8 runs (10 atoms, 162 k-points): from 11 s (2 steps) to 20 s (3 steps) on 16 vCPUs (AMD EPYC), summing to 2.0 min.", "r²SCAN DFPT Γ-point phonons with their ground state, 3 runs (10 atoms, 60 k-points): 16 to 37 s each on 16 vCPUs, summing to 83 s.", "Together these used 54 vCPU-minutes."]}}